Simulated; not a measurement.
{"material": "I4/mcm TiSb₂(110) on Pbcn FeAl₃Si₂(100)", "family": "joints between two conductors", "design": {"substrate": "FeAl3Si2", "film": "TiSb2", "fit": 1}, "method": "One abrupt interface between two stoichiometric slabs in vacuum, at 0 K, with the film strained to the substrate. Indices are on the axes of each space group's standard setting. Each crystal was relaxed beforehand in r²SCAN+rVV10 in VASP. The learned potential PET-MAD ranked its faces and endings, and with D3 chose the arrangement, and but for magnetic metals and some other magnets set the film's thinning and inner displacements and each slab's far face, which DFT holds as they are. r²SCAN+rVV10 in our DFT code (PAW, 480 eV, dipole correction) relaxed up to 6 Å on each side of the interface, and the same atoms of each slab alone, for up to three pairs of endings. The values are those of the pair with the highest work of separation less the cost of its two cuts, which is the potential's less what the bare slabs gain in DFT.", "check_against_measurements": {"summary": "The works were compared with published values for 30 pairs. The 6 pairs of solid elements, whose values rest on estimated surface energies, were 0.27 J/m² off (root mean square), but the 24 of a metal on a carbide, nitride or boride, mostly measured as liquid drops and then raised by 28% (the median by which the solid metals' calculated surface energies exceed their liquids' measured surface tensions), were 1.3 J/m² too high on average, and their differences hardly beat predicting none (1.15 against 1.26 J/m²). The work functions of 41 faces, nearly all of elements, were 0.31 eV off, and 0.11 eV too low on average. Works between other compounds, and the distance, are unchecked. About a fifth of the library was added after this comparison: most of its magnets, ordered alloys and semimetals, every crystal of over 24 atoms, and those with Pr, Nd or a noble gas.", "properties": {"work of separation": {"bar": "missed, with an error in a change of 1.18 J/m², against a bar of 0.45 and 1.44 for predicting no change", "least_change_taken_as_resolved": "1.45 J/m²"}, "contact potential": {"bar": "missed, with an error in a change of 0.41 eV, against a bar of 0.30 and 0.82 for predicting no change", "least_change_taken_as_resolved": "0.45 eV"}}}, "warnings": ["Nothing tests how far the two crystals would react in time, or whether this interface could be grown. Other faces, endings or oxygen contents can give very different values."], "substrate": {"formula": "FeAl3Si2", "space_group": "Pbcn", "lattice_lengths_A": [6.012, 6.014, 9.382], "face": "(100)", "cells_in_the_ending": 1, "outer_planes_before_relaxing": "Al₂Si₂, Fe₂Al₂ at 1.0 Å, Al₂Si₂ at 1.9 Å", "on_the_relaxed_bare_face": "each element's outermost atom lies at a depth of 0.0 Å for Si, 0.0 Å for Al and 1.1 Å for Fe", "bare_work_function_eV": 4.65}, "film": {"formula": "TiSb2", "space_group": "I4/mcm", "lattice_lengths_A": [6.677, 6.677, 5.785], "face": "(110)", "cells_in_the_ending": 1, "outer_planes_before_relaxing": "Sb, Ti₂ at 0.9 Å, Sb at 1.9 Å", "on_the_relaxed_bare_face": "each element's outermost atom lies at a depth of 0.0 Å for Sb and 1.1 Å for Ti", "note": "The lattice lengths are the unstrained crystal's, and the bare levels the strained film's.", "bare_work_function_eV": 4.81}, "fit": "2 cells of TiSb₂(110) on 1 of FeAl₃Si₂(100), with [001] along [010], in 56.4 Å² and 84 atoms; the film is strained by +4.0% and −0.7% in the plane and −0.9% along its normal", "values": {"work_of_separation_J_per_m2": 2.35, "shortest_distance_across_A": 2.66, "contact_potential_eV": 0.17}, "standard_errors": {}, "definitions": {"work_of_separation_J_per_m2": "The energy to part the interface into two relaxed slabs, with the film still strained.", "shortest_distance_across_A": "The shortest distance between an atom of the substrate and one of the film.", "contact_potential_eV": "The film's work function less the substrate's, on the bare faces that join."}, "search": ["the learned potential PET-MAD, with D3's dispersion, relaxed 32 placings of 2 pairs of endings, and has a work of separation of 2.49 J/m² for this one", "FeAl₃Si₂ ends, before relaxing and in one cell of its face, in Al₂Si₂, Fe₂Al₂ at 1.0 Å, Al₂Si₂ at 1.9 Å", "TiSb₂ ends, before relaxing and in one cell of its face, in Sb, Ti₂ at 0.9 Å, Sb at 1.9 Å"], "other_endings": ["in the same DFT with TiSb₂ ending in Sb₂, Sb at 1.4 Å, Ti₂ at 2.4 Å, which ranks 0.93 J/m² behind: contact potential +0.27 eV and work of separation 1.42 J/m², with a bare work function of 4.92 eV for TiSb₂ and Sb–Fe nearest across (its joined cell's furthest atom, of Al, moved 0.64 Å)"], "bonding": "shortest distance across 2.66 Å (Ti–Al, the film's atom first); contacts within 1.17 times their covalent radii and 0.7 Å of both atoms' shortest: Ti–Al 10.6 per nm² at 2.66–3.19 Å, Ti–Si 7.1 per nm² at 2.68–2.87 Å, Sb–Al 7.1 per nm² at 2.73–3.03 Å, Sb–Fe 3.5 per nm² at 2.83–2.84 Å, Ti–Fe 3.5 per nm² at 3.07 Å", "structure": {"cell_A": [[6.014, 0.0, 0.0], [0.0, 9.382, 0.0], [0.0, 0.0, 38.4]], "symbols": "Si Si Al Al Fe Fe Al Al Al Al Si Si Si Si Al Al Fe Fe Al Al Al Al Si Si Si Si Al Al Fe Fe Al Al Al Al Si Si Si Si Al Al Fe Fe Al Al Al Al Si Si Sb Sb Sb Ti Ti Sb Sb Sb Sb Ti Ti Sb Sb Sb Sb Ti Ti Sb Sb Sb Sb Ti Ti Sb Sb Sb Sb Ti Ti Sb Sb Sb Sb Ti Ti Sb", "substrate_atoms": 48, "positions_from_the_learned_potential_A": [[4.84, 6.5, 6.9], [1.17, 1.81, 6.9], [5.2, 3.37, 7.05], [0.82, 8.05, 7.04], [3.13, 2.36, 7.98], [2.88, 7.05, 7.98], [2.97, 4.71, 7.61], [3.04, 0.02, 7.62], [0.75, 5.91, 8.6], [5.26, 1.22, 8.6], [1.11, 3.21, 8.91], [4.9, 7.9, 8.91], [1.92, 7.86, 9.89], [4.09, 3.17, 9.89], [2.27, 1.19, 10.01], [3.74, 5.89, 10.0], [5.9, 7.01, 10.88], [0.11, 2.32, 10.88], [0.0, 9.37, 10.83], [6.0, 4.67, 10.83], [3.78, 8.07, 11.68], [2.23, 3.38, 11.68], [4.06, 1.46, 11.86], [1.95, 6.15, 11.85], [4.95, 6.13, 12.87], [1.06, 1.44, 12.87], [5.27, 3.4, 13.05], [0.74, 8.09, 13.04], [3.14, 2.32, 13.89], [2.87, 7.01, 13.88], [3.0, 4.67, 13.85], [3.01, 9.36, 13.85], [0.73, 5.89, 14.67], [5.28, 1.2, 14.67], [1.11, 3.16, 14.85], [4.9, 7.85, 14.84], [1.86, 7.92, 15.77], [4.16, 3.23, 15.77], [2.37, 1.26, 16.11], [3.64, 5.95, 16.1], [5.78, 7.0, 16.82], [0.24, 2.3, 16.82], [0.02, 9.33, 16.88], [6.01, 4.64, 16.88], [3.74, 8.41, 17.58], [2.28, 3.71, 17.59], [4.25, 2.0, 17.89], [1.78, 6.68, 17.88], [4.54, 4.0, 31.5], [4.51, 7.05, 31.5], [4.57, 0.83, 30.24], [0.02, 3.19, 29.14], [3.03, 3.17, 29.16], [4.53, 5.52, 28.32], [4.54, 8.78, 26.85], [4.51, 2.26, 26.85], [4.53, 5.52, 25.43], [3.03, 3.18, 24.5], [0.02, 3.18, 24.52], [4.53, 0.83, 23.61], [4.62, 4.11, 22.2], [4.59, 6.96, 22.2], [4.56, 0.8, 20.71], [0.08, 3.21, 19.7], [3.14, 3.13, 20.03], [4.56, 5.65, 18.95], [1.53, 8.69, 31.5], [1.51, 2.36, 31.5], [1.56, 5.52, 30.24], [3.03, 7.88, 29.14], [0.02, 7.86, 29.16], [1.52, 0.83, 28.32], [1.54, 4.09, 26.85], [1.51, 6.95, 26.85], [1.52, 0.83, 25.43], [0.02, 7.87, 24.5], [3.03, 7.87, 24.52], [1.52, 5.52, 23.61], [1.43, 8.79, 22.21], [1.46, 2.26, 22.2], [1.49, 5.49, 20.72], [2.9, 7.82, 20.03], [5.97, 7.89, 19.71], [1.47, 0.96, 18.95]], "relaxed_positions_A": [[4.84, 6.5, 6.9], [1.17, 1.81, 6.9], [5.2, 3.37, 7.05], [0.82, 8.05, 7.04], [3.13, 2.36, 7.98], [2.88, 7.05, 7.98], [2.97, 4.71, 7.61], [3.04, 0.02, 7.62], [0.75, 5.91, 8.6], [5.26, 1.22, 8.6], [1.11, 3.21, 8.91], [4.9, 7.9, 8.91], [1.92, 7.86, 9.89], [4.09, 3.17, 9.89], [2.27, 1.19, 10.01], [3.74, 5.89, 10.0], [5.9, 7.01, 10.88], [0.11, 2.32, 10.88], [0.0, 9.37, 10.83], [6.0, 4.67, 10.83], [3.78, 8.07, 11.68], [2.23, 3.38, 11.68], [4.06, 1.46, 11.86], [1.95, 6.15, 11.85], [4.95, 6.12, 12.89], [1.07, 1.43, 12.89], [5.27, 3.4, 13.05], [0.74, 8.09, 13.05], [3.14, 2.32, 13.9], [2.87, 7.01, 13.9], [3.0, 4.67, 13.86], [3.02, 9.36, 13.86], [0.72, 5.88, 14.71], [5.3, 1.19, 14.71], [1.12, 3.16, 14.88], [4.9, 7.86, 14.87], [1.83, 7.93, 15.81], [4.19, 3.24, 15.81], [2.37, 1.25, 16.13], [3.65, 5.94, 16.13], [5.78, 7.02, 16.85], [0.24, 2.33, 16.85], [0.0, 9.36, 16.94], [6.02, 4.67, 16.94], [3.74, 8.4, 17.64], [2.28, 3.72, 17.65], [4.25, 2.02, 17.94], [1.77, 6.7, 17.93], [4.53, 4.02, 31.58], [4.51, 7.06, 31.58], [4.56, 0.85, 30.32], [0.02, 3.2, 29.23], [3.02, 3.18, 29.24], [4.52, 5.54, 28.4], [4.54, 8.8, 26.93], [4.51, 2.28, 26.93], [4.53, 5.54, 25.51], [3.02, 3.2, 24.59], [0.01, 3.19, 24.6], [4.51, 0.85, 23.69], [4.63, 4.12, 22.27], [4.57, 6.98, 22.29], [4.53, 0.8, 20.77], [0.08, 3.22, 19.78], [3.13, 3.14, 20.1], [4.56, 5.66, 19.02], [1.53, 8.71, 31.58], [1.5, 2.37, 31.58], [1.55, 5.54, 30.32], [3.02, 7.89, 29.23], [0.02, 7.88, 29.24], [1.51, 0.85, 28.4], [1.53, 4.1, 26.93], [1.5, 6.97, 26.93], [1.52, 0.85, 25.51], [0.01, 7.89, 24.59], [3.02, 7.88, 24.6], [1.53, 5.54, 23.69], [1.41, 8.81, 22.27], [1.46, 2.29, 22.29], [1.5, 5.49, 20.77], [2.9, 7.83, 20.09], [5.95, 7.9, 19.78], [1.47, 0.97, 19.01]], "largest_force_eV_per_A": 0.022}, "run_times": ["structure search with the learned potential PET-MAD and D3 (84 atoms): 201 s on 16 vCPUs (AMD EPYC).", "r²SCAN+rVV10 relaxation of a slab in our DFT code, 5 runs (36 to 84 atoms): 57 to 160 s each on 16 vCPUs (AMD EPYC).", "r²SCAN+rVV10 single point of a slab in our DFT code, 5 runs (36 to 84 atoms): 34 to 137 s each on 16 vCPUs (AMD EPYC)."]}